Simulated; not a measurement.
{"formula": "BaSrAmSbO6", "space_group": "P-1", "property": "effective masses", "method": {"name": "r²SCAN without spin–orbit coupling or phonons, as the bare bands' conductivity masses, averaged over each edge's carriers at 300 K", "program": "The DFT code and BoltzTraP2 26.3.1"}, "notes": ["A carrier's mass is the harmonic mean over directions.", "The distance to the next band is the least at one k-point, among the states within 0.1 eV of the edge.", "A density-of-states mass is that of one band with both spins which would hold as many carriers.", "The moments are held in their order, which a real crystal may have lost at 300 K. Another order, even of nearly the same energy, can halve or double a heavy mass.", "In reality an actinide's 5f bands are much changed by spin–orbit coupling and by correlation, which are left out, so the figures for any edge that is made of them are only a rough guide.", "Coordinates of k are in the reciprocal axes of the conventional cell.", "The remaining notes are on the crystal's structure and ground state.", "Nearly all the compounds of Am from which the hull is built are copies of like elements' compounds, so a missing competing phase is likelier than usual.", "A partly filled 5f shell has several states in r²SCAN, and a calculation can end in one that is up to 0.1 eV per atom above the lowest, with another gap and another ranking of the magnetic orders. In our tests against measurement, r²SCAN bound trivalent americium too weakly, by about 0.8 eV for each Am atom, and tetravalent by 0.4. So it can make americium divalent where it really isn't.", "The ground state's moments on americium are the spins alone, without the orbital moments that spin–orbit coupling brings. In trivalent americium, the usual kind, the orbital moment cancels the spin, so americium may really have no moment.", "r²SCAN puts the filled 5f levels of americium too high and the empty ones too low, so the real gap may be much wider than r²SCAN's, as it was by 1.5 to 2 eV in our tests of three dioxides.", "The ground state's two gaps alone don't show whether spin–orbit coupling has inverted the bands.", "With spin–orbit coupling a gap in r²SCAN is usually too narrow, unless the bands are inverted, so it needn't be nearer the real one than the gap without.", "r²SCAN can choose the wrong magnetic order, or give one to a crystal that really has none."], "caution": "Some of these results are doubtful; see the notes after them.", "structure": {"cell": {"a": 6.017, "b": 5.99, "c": 8.449, "alpha": 90.36, "beta": 90.61, "gamma": 90.09}, "sites": [["Ba", "2i", 0.0041, 0.5163, 0.7489], ["Sr", "2i", 0.4924, 0.0269, 0.7526], ["Am", "1a", 0, 0, 0], ["Am", "1h", 0.5, 0.5, 0.5], ["Sb", "1b", 0, 0, 0.5], ["Sb", "1e", 0.5, 0.5, 0], ["O", "2i", 0.0801, -0.0001, 0.2696], ["O", "2i", 0.2137, 0.2507, 0.5377], ["O", "2i", 0.2419, 0.2931, 0.9749], ["O", "2i", 0.2502, 0.789, 0.5436], ["O", "2i", 0.305, 0.765, 0.9553], ["O", "2i", 0.4412, 0.5372, 0.2308]], "relaxed_in": "r²SCAN", "starting_structure": "a guess, made by putting other elements into another crystal's structure, with its cell estimated from like compounds, by learned potentials and a fit to DFT's volumes"}, "values": {"electron_mass_mₑ": 8.3, "electron_masses_by_direction_mₑ": {"at 11° from b": 5.2, "at 11° from the normal to the ab plane": 10, "at 2° from a": 14}, "electron_density_of_states_mass_mₑ": 5.9, "effective_density_of_conduction_states_at_300_K_per_cm3": 3.6e+20, "conduction_bottom_at": "zone-boundary point k = (0, 0.5, 0)", "distance_to_the_next_conduction_band_of_its_spin_eV": 0.0, "distance_to_the_conduction_bottom_of_the_other_spin_eV": 1.52, "hole_mass_mₑ": 3.7, "hole_masses_by_direction_mₑ": {"at 29° from [1−11]": 2.6, "at 6° from [111]": 3.7, "at 15° from [10−1]": 6.7}, "hole_density_of_states_mass_mₑ": 2.2, "effective_density_of_valence_states_at_300_K_per_cm3": 7.9e+19, "valence_top_at": "zone-boundary point k = (0.5, 0, −0.5)", "distance_to_the_next_valence_band_of_its_spin_eV": 0.02, "distance_to_the_valence_top_of_the_other_spin_eV": 2.58}, "ground_state": {"method": "r²SCAN", "program": "dft", "energy_above_hull_meV_per_atom": 13, "magnetic_order": "ferromagnetic"}, "notes_on_the_results": {"notes": ["The gap of these bands, 0.45 eV, is well under HSE06's, 2.88, so their edges may be other states than the real ones, or have other shapes."], "on_the_method": {"known_error": "We have no test on magnets or on bands as narrow as its electrons' and holes', whose masses depend strongly on the functional, and whose real carriers often hop as small polarons."}}, "run_times": {"this_property": ["r²SCAN single point with band energies, 6 runs (20 atoms, 192 k-points, spin-polarised): from 3.9 min (bands at 47 k-points) to 8.0 min (bands at 303 k-points) on 16 vCPUs (Intel Xeon), summing to 35 min.", "BoltzTraP2, band interpolation and Boltzmann transport (20 atoms, 6 bands, 408 irreducible k-points): 6 s on 4 vCPUs (AMD EPYC).", "Together these used 9.4 vCPU-hours."]}}